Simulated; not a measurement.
{"formula": "C6H5IO", "space_group": "P2_12_12_1", "property": "effective masses", "method": {"name": "r²SCAN+rVV10 without spin–orbit coupling or phonons, as the bare bands' conductivity masses, averaged over each edge's carriers at 300 K", "program": "The DFT code and BoltzTraP2 26.3.1"}, "notes": ["A carrier's mass is the harmonic mean over directions.", "The distance to the next band is the least at one k-point, among the states within 0.1 eV of the edge.", "Spin–orbit coupling on its heavy atoms can change the masses markedly.", "Coordinates of k are in the reciprocal axes of the conventional cell.", "The remaining notes are on the crystal's structure and ground state.", "In a crystal of molecules, the gap in r²SCAN+rVV10 was typically 35 to 45% narrower than by G₀W₀ in our tests."], "structure": {"cell": {"a": 4.567, "b": 9.433, "c": 14.515}, "sites": [["C", "4a", 0.015, 0.3122, 0.1563], ["C", "4a", 0.0855, 0.5587, 0.0537], ["C", "4a", 0.0974, 0.0608, 0.3693], ["C", "4a", 0.1276, 0.9364, 0.319], ["C", "4a", 0.2007, 0.3144, 0.0804], ["C", "4a", 0.238, 0.4369, 0.0289], ["H", "4a", 0.013, 0.7161, 0.3039], ["H", "4a", 0.0483, 0.24, 0.4944], ["H", "4a", 0.1188, 0.5605, 0.4693], ["H", "4a", 0.2099, 0.1574, 0.3497], ["H", "4a", 0.1819, 0.781, 0.5612], ["O", "4a", 0.1236, 0.6769, 0.0001], ["I", "4a", 0.1263, 0.0645, 0.6966]], "relaxed_in": "r²SCAN+rVV10", "starting_structure": "a measured one from the Crystallography Open Database"}, "values": {"electron_mass_mₑ": 4.2, "electron_masses_by_direction_mₑ": {"along a": 1.7, "along c": 15, "along b": 15}, "electron_density_of_states_mass_mₑ": 6.8, "effective_density_of_conduction_states_at_300_K_per_cm3": 4.5e+20, "conduction_bottom_at": "near k = (0, 0.39, 0)", "distance_to_the_next_conduction_band_eV": 0.0, "hole_mass_mₑ": 4.1, "hole_masses_by_direction_mₑ": {"along a": 2.6, "along c": 3.1, "along b": 39}, "hole_density_of_states_mass_mₑ": 7.0, "effective_density_of_valence_states_at_300_K_per_cm3": 4.6e+20, "valence_top_at": "zone-boundary point k = (0.5, 0.5, 0)", "distance_to_the_next_valence_band_eV": 0.0}, "ground_state": {"method": "r²SCAN+rVV10", "program": "dft", "energy_above_hull_meV_per_atom": 210, "magnetic_order": "none"}, "notes_on_the_results": {"notes": ["Two bands meet at the valence top, to within 5 meV.", "The remaining notes are on the crystal's structure and ground state.", "Its volume ends 5% smaller than in the measured structure from which it began. The calculation leaves out thermal and zero-point expansion."], "on_the_method": {"known_error": "We have no test on crystals of molecules or on bands as narrow as its electrons' and holes', whose masses depend strongly on the functional, and whose real carriers often hop as small polarons."}}, "run_times": {"this_property": ["r²SCAN+rVV10 single point with band energies, 6 runs (52 atoms, 16 k-points): from 12 s (bands at 2 k-points) to 2.8 min (bands at 154 k-points) on 16 vCPUs (Intel Xeon), summing to 9.7 min.", "BoltzTraP2, band interpolation and Boltzmann transport (52 atoms, 10 bands, 381 irreducible k-points): 4 s on 4 vCPUs (AMD EPYC).", "Together these used 2.6 vCPU-hours."]}}